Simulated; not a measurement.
{"formula": "In5Se", "space_group": "C2/m", "property": "relaxed structure and formation energy", "method": {"name": "r²SCAN", "program": "dft", "known_error": "On alloys and other crystals with few anions or none in our tests, it missed measured formation enthalpies by 0.05 eV per atom and volumes by 1.5% on average. Its competing phases and elements may have used one too. Put on one zero, their energies agreed within 0.13 meV per atom in nine of ten, but about one magnetic run in fifty ended in another state."}, "notes": ["The hull is built from a list of measured and predicted phases of these elements, in the same method. Most of those were relaxed by a learned potential and then loosely by DFT, which in a few left the potential's cell as it was.", "The states at the Fermi level are averaged over about 0.1 eV.", "A label such as In1 counts that element's sites, in the structure's order.", "Our list of phases has no other structure of this formula, so none was compared."], "structure": {"cell": {"a": 12.492, "b": 3.883, "c": 7.999, "beta": 121.28}, "sites": [["In", "2a", 0, 0, 0], ["In", "4i", 0.1531, 0, 0.8052], ["In", "4i", 0.342, 0, 0.6672], ["Se", "2d", 0, 0.5, 0.5]], "relaxed_in": "r²SCAN", "before_relaxation": {"source": "a calculated one from the Alexandria database", "space_group": "Cm", "cell": {"a": 12.076, "b": 3.74, "c": 8.556, "beta": 120.04}, "sites": [["In", "2a", 0, 0, 0], ["In", "2a", 0.0217, 0, 0.6521], ["In", "2a", 0.2679, 0, 0.6018], ["In", "2a", 0.4078, 0, 0.302], ["In", "2a", 0.7313, 0, 0.9597], ["Se", "2a", 0.6446, 0, 0.2822]]}}, "values": {"formation_energy_eV_per_atom": -0.167, "energy_above_hull_meV_per_atom": 74, "cohesive_energy_eV_per_atom": 2.59, "band_gap_eV": 0.0, "states_at_fermi_level_per_eV_per_atom": 0.35, "unenhanced_sommerfeld_coefficient_mJ_per_K2_per_mol_of_atoms": 0.82, "density_g_per_cm3": 6.54, "volume_Å3_per_atom": 27.64, "magnetic_order": "none", "dimensions_of_bonding": 3, "is_polar": false, "nearest_neighbours_Å": {"In–Se": 2.9, "In–In": 3.03}, "neighbours": {"In1": "6 In (2 at 3.03 and 4 at 3.05 Å) [octahedron, angles 79 to 101°]", "In2": "2 Se at 2.92 Å and 4 In (1 at 3.03, 1 at 3.08 and 2 at 3.39 Å)", "In3": "1 Se at 2.90 Å and 5 In (2 at 3.05, 1 at 3.08 and 2 at 3.13 Å)", "Se": "6 In (2 at 2.90 and 4 at 2.92 Å) [SeIn₆ octahedron, angles 83 to 97°]"}, "lowest_mixture_of_other_formulas": [{"formula": "In", "space_group": "Cmce", "share_of_atoms": 0.667, "formation_energy_eV_per_atom": -0.019, "lies_below_the_elements_reference": true, "structure_is_by_analogy": true}, {"formula": "InSe", "space_group": "P6_3/mmc", "share_of_atoms": 0.333, "formation_energy_eV_per_atom": -0.682, "structure_is_from": "the Materials Project"}], "energy_above_that_mixture_meV_per_atom": 74}, "notes_on_the_results": {"notes": ["DFT reaches this structure both by itself and after a learned potential has taken the relaxation's first steps. No distortion of lower symmetry was looked for, except any that an order of spins or orbitals brings, so the crystal may be unstable against one.", "The crystal's relaxation began in space group Cm with 6 atoms in the primitive cell, and ended within 0.03 Å of the higher symmetry of space group C2/m.", "The formation energy is relative to tetragonal In and trigonal Se.", "No moments survive from a start with parallel spins."]}, "run_times": {"relaxation_and_ground_state": ["The learned potential PET-MAD, first guess at the structure, which DFT may not use (6 atoms): 12 s on 4 vCPUs (Intel Xeon).", "r²SCAN single point, 4 runs (6 atoms): from 11 s to 18 s (both of those: 60 k-points, spin-polarised) on 4 vCPUs (Intel Xeon), summing to 58 s.", "r²SCAN relaxation, 2 runs (6 atoms, 240 k-points): 13 s (9 steps) and 26 s (10 steps) on 16 vCPUs (AMD EPYC).", "r²SCAN relaxation, 4 runs (6 atoms): from 7 s (108 k-points, 2 steps) to 4.6 min (640 k-points, 9 steps) on 4 vCPUs, summing to 5.5 min.", "r²SCAN single point with band energies (6 atoms, 288 k-points, bands at 386 k-points): 17 s on 16 vCPUs (AMD EPYC).", "Together these used 42 vCPU-minutes."]}}